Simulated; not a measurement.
{"formula": "SrCa2MgRh", "space_group": "P4/mmm", "property": "orbital make-up of the electronic states", "method": {"name": "r²SCAN, with Löwdin's projections of the states", "program": "our DFT code", "known_error": "In our tests on 61 crystals, our DFT code and VASP agreed within 0.05 eV on a centre and 1 point on a share nine times in ten, but another choice of orbitals often changes a share by 10 to 60% of itself, and typically moves a centre by 0.1 eV, or by 0.3 for an early metal's d and 0.7 for a metal's p."}, "notes": ["Our DFT code projects the states on free atoms' orbitals, made orthogonal by Löwdin's method, and our own script averages over energy, so counts and shares are approximate.", "A shell's centre is the mean energy of the middle 80% of its filled states, over all its element's atoms, and its marks are the means around their 10% and 90% points. Its count includes its share of the bonds, so a formally empty shell has one too.", "Energies are from the Fermi level, and states are counted down to −12 eV. A shell may have gaps between its marks, so its centre is a mean and needn't be a level. Weight in a distant band can pull a mark far out, and the centre too.", "Densities of states are of both spins, and are converged to about 5%, except beside narrow peaks and in dips. Those at the Fermi level are averaged over about 0.1 eV, so beside a steep edge they take in its tail.", "The rest of the states lies in shells that aren't named, such as most elements' outer s, or in no orbital, as between the atoms. Most metals' empty p shells aren't projected on, so their neighbours' counts and shares take in part of that weight.", "The empty d shells of Sr and Ca are projected on for the shares, and not for the counts.", "The d shells of Sr and Ca are wide enough to take in part of the neighbours' states, so their weight at the Fermi level can be too high."], "caution": "The crystal's structure or ground state is in some doubt; see the notes after the results.", "values": {"filled_shells": {"Rh 4d": {"electrons_per_atom": 9.1, "centre_eV": -1.95, "lower_mark_eV": -2.3, "upper_mark_eV": -1.4}}, "states_at_the_fermi_level_per_eV_per_atom": 0.63, "mean_states_per_eV_per_atom_in_ranges_from_the_fermi_level": {"−1.5 to 0 eV": 0.61, "−0.3 to 0 eV": 0.66, "0 to 0.3 eV": 0.65, "0 to 1.5 eV": 0.69}, "shares_at_the_fermi_level_percent": {"Sr 4d": 29, "Ca 3d": 26, "Rh 4d": 8, "the rest": 36}, "states_at_the_fermi_level_per_eV_per_atom_of_its_element": {"Sr 4d": 0.92, "Ca 3d": 0.42, "Rh 4d": 0.26}}, "structure": {"cell": {"a": 5.494, "c": 5.32}, "sites": [["Sr", "1a", 0, 0, 0], ["Ca", "2e", 0, 0.5, 0.5], ["Mg", "1c", 0.5, 0.5, 0], ["Rh", "1d", 0.5, 0.5, 0.5]], "relaxed_in": "r²SCAN", "starting_structure": "a calculated one from the Alexandria database"}, "ground_state": {"method": "r²SCAN", "program": "our DFT code", "energy_above_hull_meV_per_atom": 84, "magnetic_order": "ferromagnetic"}, "notes_on_the_results": {"notes": ["Within 1.5 eV of the Fermi level the density of states, per eV and atom and averaged over about 0.1 eV, is highest (1.16) at the upper end of that range. Within 1.5 eV of the Fermi level it is lowest (0.49) at −0.65 eV.", "The remaining notes are on the crystal's structure and ground state.", "DFT often gives a metal weak moments that the real one lacks, so this one's may not be real."]}, "run_times": {"this_property": ["Our DFT code, r²SCAN single point with density of states, 4 runs (5 atoms, 1,872-point k-mesh for the density of states, spin-polarised): from 15 s (7×7×7 k-mesh) to 32 s (10×10×10 k-mesh) on 16 vCPUs (AMD EPYC), summing to 89 s.", "Of these, the runs added for the analysis of the shells (methods run: r²SCAN) used 11 vCPU-minutes.", "Of these, the runs added for the analysis of the Fermi level (methods run: r²SCAN) used 13 vCPU-minutes.", "A calculation may also rest on runs that weren't added for it."]}}